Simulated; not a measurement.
{"formula": "Cu12Zn3Ge", "space_group": "P4/mmm", "property": "relaxed structure and formation energy", "method": {"name": "r²SCAN", "program": "dft", "known_error": "On alloys and other crystals with few anions or none in our tests, it missed measured formation enthalpies by 0.05 eV per atom and volumes by 1.5% on average. Its competing phases and elements may have used any of our builds. Put on one zero, their energies agreed within 0.13 meV per atom in nine of ten, but about one magnetic run in fifty ended in another state."}, "notes": ["A learned potential took the relaxation's first steps, and DFT finished it. No distortion of lower symmetry was looked for, except any that an order of spins or orbitals brings, so the crystal may be unstable against one.", "The hull is built from a list of measured and predicted phases of these elements, in the same method. Most of those were relaxed by a learned potential and then loosely by DFT, which in a few left the potential's cell as it was.", "In our tests the cohesive energies of 22 transition metals missed by 0.4 eV per atom on average, and a compound carries its elements' errors in proportion.", "The states at the Fermi level are averaged over about 0.1 eV.", "A label such as Cu1 counts that element's sites, in the structure's order.", "The formation energy is relative to fcc Cu, hcp Zn and diamond Ge.", "Our list of phases has no other structure of this formula, so none was compared."], "structure": {"cell": {"a": 3.654, "c": 14.399}, "sites": [["Cu", "1a", 0, 0, 0], ["Cu", "1b", 0, 0, 0.5], ["Cu", "2g", 0, 0, 0.2487], ["Cu", "4i", 0, 0.5, 0.1241], ["Cu", "4i", 0, 0.5, 0.3736], ["Zn", "1c", 0.5, 0.5, 0], ["Zn", "2h", 0.5, 0.5, 0.2481], ["Ge", "1d", 0.5, 0.5, 0.5]], "relaxed_in": "r²SCAN", "before_relaxation": {"source": "a calculated one from the Alexandria database", "space_group": "P4/mmm", "cell": {"a": 3.648, "c": 15.071}, "sites": [["Cu", "1a", 0, 0, 0], ["Cu", "1b", 0, 0, 0.5], ["Cu", "2g", 0, 0, 0.2494], ["Cu", "4i", 0, 0.5, 0.1244], ["Cu", "4i", 0, 0.5, 0.374], ["Zn", "1c", 0.5, 0.5, 0], ["Zn", "2h", 0.5, 0.5, 0.2488], ["Ge", "1d", 0.5, 0.5, 0.5]]}}, "values": {"formation_energy_eV_per_atom": -0.048, "energy_above_hull_meV_per_atom": 8, "cohesive_energy_eV_per_atom": 3.49, "band_gap_eV": 0.0, "states_at_fermi_level_per_eV_per_atom": 0.26, "unenhanced_sommerfeld_coefficient_mJ_per_K2_per_mol_of_atoms": 0.62, "density_g_per_cm3": 8.91, "volume_Å3_per_atom": 12.01, "magnetic_order": "none", "dimensions_of_bonding": 3, "is_polar": false, "nearest_neighbours_Å": {"Cu–Zn": 2.55, "Cu–Cu": 2.56, "Cu–Ge": 2.58}, "neighbours": {"Cu1 and Cu3": "8 Cu at 2.56 Å and 4 Zn at 2.58 Å [cuboctahedron]", "Cu2": "8 Cu at 2.58 Å and 4 Ge at 2.58 Å [cuboctahedron]", "Cu4": "4 Zn (2 at 2.55 and 2 at 2.56 Å) and 8 Cu (4 at 2.56 and 4 at 2.58 Å) [cuboctahedron]", "Cu5": "8 Cu (2 at 2.56 and 6 at 2.58 Å), 2 Zn at 2.57 Å and 2 Ge at 2.58 Å [cuboctahedron]", "Zn1 and Zn2": "12 Cu at 2.55 to 2.58 Å [cuboctahedron]", "Ge": "12 Cu at 2.58 Å [cuboctahedron]"}, "shortest_distances_of_other_pairs_Å": {"Zn–Zn": 3.57, "Zn–Ge": 3.63, "Ge–Ge": 3.65}, "lowest_mixture_of_other_formulas": [{"formula": "Cu3Zn", "space_group": "Pm-3m", "share_of_atoms": 0.75, "formation_energy_eV_per_atom": -0.076, "structure_is_by_analogy": true}, {"formula": "Cu", "share_of_atoms": 0.188}, {"formula": "Ge", "share_of_atoms": 0.062}], "energy_above_that_mixture_meV_per_atom": 8}, "notes_on_the_results": {"notes": ["The relaxed crystal is itself among the listed phases, one from Alexandria.", "No lower state came from starting with parallel spins."]}, "run_times": {"relaxation_and_ground_state": ["The learned potential PET-MAD, first guess at the structure, which DFT may not use (16 atoms): 11 s on 4 vCPUs (AMD EPYC).", "r²SCAN single point, 4 runs (16 atoms): from 13 s (196 k-points, light settings) to 24 s (196 k-points, spin-polarised, light settings) on 4 vCPUs (Intel Xeon), summing to 82 s.", "r²SCAN single point (16 atoms, 1,176 k-points): 19 s on 16 vCPUs (Intel Xeon).", "r²SCAN relaxation, 2 runs (16 atoms): 16 s (196 k-points, 7 steps) and 38 s (1,176 k-points, 5 steps) on 16 vCPUs (Intel Xeon).", "r²SCAN single point with band energies (16 atoms, 256 k-points, bands at 130 k-points): 32 s on 16 vCPUs (Intel Xeon).", "Together these used 34 vCPU-minutes."]}}